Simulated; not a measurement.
{"formula": "YCrIn5", "space_group": "P4/mmm", "property": "electric field gradients and quadrupole couplings", "method": {"name": "r²SCAN", "program": "dft", "known_error": "In our tests on 74 crystals, none a known magnet or with a U, 83 quadrupole couplings lay typically 10% from the measured ones, but small ones can be far off, and in four salts with nearly degenerate d orbitals Fe's Mössbauer splittings were mostly 1.6 to 3 times too large."}, "notes": ["The gradients are for atoms at rest. Vzz is the tensor's principal value of largest size. A coupling is the size of eQVzz/h, for the isotope's tabulated quadrupole moment Q (Stone, IAEA, INDC(NDS)-0833, 2021). A site's number counts its element's sites in the structure's order.", "Spin–orbit coupling is left out, which can move the gradients at and beside In. In our tests it moved some heavy elements' by next to nothing, and Bi's in Bi₂Se₃ by over half.", "The gradients are those of the magnetic state, whose order, uneven filling of the orbitals or slight distortion can give a site a gradient or an asymmetry that the structure's symmetry forbids. Where it makes a site's atoms differ, the largest is given. An NQR line leaves out the hyperfine field of that order, which would split it.", "The remaining notes are on the crystal's structure and ground state.", "r²SCAN puts the magnetic metals Cr, Fe and Co too low in energy beside many of their compounds, so one that has been made can seem unstable, most of all where that element is among its competing phases.", "r²SCAN can give a metal moments that are too large, or that the real one lacks, and can choose the wrong order."], "caution": "Some of these results are doubtful; see the notes after them.", "structure": {"cell": {"a": 4.706, "c": 7.555}, "sites": [["Y", "1a", 0, 0, 0], ["Cr", "1b", 0, 0, 0.5], ["In", "1c", 0.5, 0.5, 0], ["In", "4i", 0, 0.5, 0.296]], "relaxed_in": "r²SCAN", "starting_structure": "a calculated one from the Alexandria database"}, "values": {"sites": {"Y": {"Vzz_1e21_V_per_m2": -2.56, "asymmetry": 0.0}, "Cr": {"Vzz_1e21_V_per_m2": -0.63, "asymmetry": 0.0, "isotope": "53Cr", "quadrupole_coupling_size_MHz": 2.27, "highest_NQR_line_MHz": 1.14}, "In1": {"Vzz_1e21_V_per_m2": 8.96, "asymmetry": 0.0, "Vzz_axis": "along c", "isotope": "115In", "quadrupole_coupling_size_MHz": 167, "highest_NQR_line_MHz": 27.9}, "In2": {"Vzz_1e21_V_per_m2": 16.5, "asymmetry": 0.45, "Vzz_axis": "at right angles to c", "isotope": "115In", "quadrupole_coupling_size_MHz": 308, "highest_NQR_line_MHz": 50.5}}}, "ground_state": {"method": "r²SCAN", "program": "dft", "energy_above_hull_meV_per_atom": 9, "magnetic_order": "ferromagnetic"}, "notes_on_the_results": {"notes": ["By Löwdin's projections, In1's p orbital along the axis of Vzz holds 0.59 electrons, and the two across it 0.73 each on average; In2's p orbital along the axis of Vzz holds 0.53 electrons, and the two across it 0.76 each on average. These counts move charge from anions to cations, so they compare only between sites with like neighbours, and to about 0.03 electron. In our tests such counts followed large changes of a gradient, but not always those of about 10%.", "At Y and Cr, a coarser mesh of k-points may change the gradient by up to a quarter, or by 0.04 × 10²¹ V/m² where it is small."]}, "run_times": {"this_property": ["r²SCAN single point with electric field gradients, 2 runs (7 atoms, spin-polarised): 21 s (2,366 k-points) and 32 s (1,210 k-points) on 16 vCPUs.", "r²SCAN single point (7 atoms, 512 k-points, spin-polarised): 69 s on 4 vCPUs (Intel Xeon).", "Together these used 19 vCPU-minutes."]}}